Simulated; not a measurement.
{"formula": "Ca2B2O5", "space_group": "P2_1/c", "property": "orbital make-up of the electronic states", "method": {"name": "r²SCAN, with Löwdin's projections of the states", "program": "our DFT code", "known_error": "In our tests on 61 crystals, our DFT code and VASP agreed within 0.05 eV on a centre and 1 point on a share nine times in ten, but another choice of orbitals often changes a share by 10 to 60% of itself, and typically moves a centre by 0.1 eV, or by 0.3 for an early metal's d and 0.7 for a metal's p."}, "notes": ["Our DFT code projects the states on free atoms' orbitals, made orthogonal by Löwdin's method, and our own script averages over energy, so counts and shares are approximate.", "A shell's centre is the mean energy of the middle 80% of its filled states, over all its element's atoms, and its marks are the means around their 10% and 90% points. Its count includes its share of the bonds, so a formally empty shell has one too.", "What a shell has below the lowest energy that is counted, as in the 2s bands of N, O and F, is left out, so its count can be short.", "Energies are from the valence-band top, and states are counted down to −12 eV. A shell may have gaps between its marks, so its centre is a mean and needn't be a level. Weight in a distant band can pull a mark far out, and the centre too.", "The shares of the highest filled and the lowest empty state are means over any states that are degenerate with them. Those within 0.3 eV can differ, since a flatter band nearby can outweigh that state.", "The empty d shell of Ca is projected on for the shares, and not for the counts.", "The d shell of Ca is wide enough to take in part of the neighbours' states, so its weight in the filled states can be too high.", "The remaining notes are on the crystal's structure and ground state.", "The gap in r²SCAN is typically 20 to 30% too narrow, by our tests."], "caution": "Some of these results are doubtful; see the notes after them.", "values": {"filled_shells": {"B 2p": {"electrons_per_atom": 1.1, "centre_eV": -4.18, "lower_mark_eV": -6.8, "upper_mark_eV": -2.6}, "O 2p": {"electrons_per_atom": 5.1, "centre_eV": -2.42, "lower_mark_eV": -5.5, "upper_mark_eV": -0.5}}, "shares_within_0.3_eV_of_the_valence_band_top_percent": {"O 2p": 95, "Ca 3d": 3, "the rest": 2}, "shares_within_0.3_eV_of_the_conduction_band_bottom_percent": {"Ca 3d": 10, "O 2p": 2, "B 2p": 2, "the rest": 86}, "shares_of_the_highest_filled_state_percent": {"O 2p": 96, "Ca 3d": 1, "B 2p": 1, "the rest": 2}, "shares_of_the_lowest_empty_state_percent": {"Ca 3d": 8, "B 2p": 2, "O 2p": 1, "the rest": 90}}, "structure": {"cell": {"a": 3.543, "b": 6.344, "c": 19.254, "beta": 92.43}, "sites": [["Ca", "4e", 0.2136, 0.0535, 0.2893], ["Ca", "4e", 0.2517, 0.1905, 0.562], ["B", "4e", 0.3231, 0.7496, 0.0824], ["B", "4e", 0.3368, 0.5362, 0.3436], ["O", "4e", 0.2123, 0.7369, 0.3521], ["O", "4e", 0.259, 0.6919, 0.0152], ["O", "4e", 0.2659, 0.6117, 0.1349], ["O", "4e", 0.2982, 0.0733, 0.7831], ["O", "4e", 0.4684, 0.5464, 0.5962]], "relaxed_in": "r²SCAN", "starting_structure": "a measured one from the Crystallography Open Database"}, "ground_state": {"method": "r²SCAN", "program": "our DFT code", "energy_above_hull_meV_per_atom": 0, "magnetic_order": "none"}, "notes_on_the_results": {"notes": ["The rest of the states lies in shells that aren't named, such as most elements' outer s, or in no orbital, as between the atoms. At the conduction-band bottom it is so large that the named shells are a poor description. Most metals' empty p shells aren't projected on, so their neighbours' counts and shares take in part of that weight."]}, "run_times": {"this_property": ["Our DFT code, r²SCAN single point with density of states, 2 runs (36 atoms, 84 k-points, 432-point k-mesh for the density of states): 59 to 60 s each on 16 vCPUs (AMD EPYC).", "Of these, the runs added for the analysis of the shells (methods run: r²SCAN) used 16 vCPU-minutes.", "Of these, the runs added for the analysis of the band edges (methods run: r²SCAN) used 16 vCPU-minutes.", "A calculation may also rest on runs that weren't added for it."]}}